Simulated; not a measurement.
{"material": "amorphous Hf₀.₅Sc₀.₅O₁.₅N₀.₁₇ on 4H-SiC", "family": "amorphous insulators on GaN and silicon carbide", "design": {"channel": "4H-SiC", "host": "Sc", "guest": "Hf", "share": 0.5, "nitrogen": 0.1}, "what": "one periodic stack of amorphous Hf₀.₅Sc₀.₅O₁.₅N₀.₁₇ and 4H-SiC(0001), with two interfaces", "formula": "Hf18Sc18C120H24N8O63Si120", "method": "Quenched from the melt with the learned potential PET-MAD, and partly relaxed in r²SCAN with the channel's inner planes held. The barriers use this stack's line-up, HSE06 edges for the channel, and dielectric-dependent PBE0 edges for the vibrating glass. The channel is two mirrored halves, whose backs are capped with hydrogen and face each other across a gap.", "check_against_measurements": {"summary": "Barriers for holes were compared with 18 photoemission values from three groups, mostly of simple oxides on GaN. A change of insulator within one group's values was 0.63 eV off, against 1.03 eV for predicting no change, but among the metal oxides alone it was hardly better than predicting no change. Barriers for electrons failed the same check (1.6 eV off, no better than no change), and oxynitrides, the interface's own dipole and the other properties are unchecked.", "properties": {"barrier for holes": {"bar": "missed, with an error in a change of 0.63 eV, where 0.5 was allowed and predicting no change gives 1.03", "least_change_taken_as_resolved": "0.65 eV"}}, "failed": {"barrier for electrons": "an error in a change of 1.63 eV, against a bar of 0.50 and 1.60 for predicting no change"}}, "known_limit": "Against 12 measured cases on GaN and SiC, ten of this method's conduction edges were within about 0.8 eV, as often high as low. MgO's was about 3 eV too low, and that of an oxide of Al and Ti 1.5 eV too high. So a change in the barrier for electrons between insulators was no better than predicting none.", "caveats": ["By our own rule, a cell is partly crystallised if its cations' strongest Bragg peak is over half a perfect crystal's. Glassy ones have 0.15 to 0.4 of it, and some lie between.", "The hybrid's gaps of these glasses can miss those of real films by about 2 eV either way. Silica's is 9.9 eV against a measured 8.9 (Afanas'ev and Stesmans, 2000), and MgO's barriers on GaN are 2.3 eV for holes and 0.1 for electrons, against a measured 1.2 and 2.8 (Supardan and colleagues, 2019)."], "against_photoemission": "This very pair wasn't compared. In the check's Al₂Hf₂O₇ on 4H-SiC, the insulator's conduction edge over the channel's valence edge is 0.24 eV below one group's measured value, and the barrier for holes is 1.01 eV above one group's measured value. In the check's HfO₂ on 4H-SiC, the insulator's conduction edge over the channel's valence edge is 0.23 eV above one group's measured value, and the barrier for holes is 0.57 eV above one group's measured value. Nitrogen moves the valence edge, and this design may miss by another amount.", "quench_ps": 13.8, "partly_crystallised": false, "strongest_bragg_peak_of_the_cations": 0.265, "barriers_ev": {"electrons": 0.467, "holes": 1.451}, "r2scan_gap_at_one_k_point_ev": 2.735, "largest_force_left_ev_angstrom": 0.059, "structure_from_learned_potential": {"lattice_angstrom": [[9.228, 5.328, 0.0], [-9.228, 5.328, 0.0], [0.0, 0.0, 43.691]], "sites_fractional": [["Si", 0.0068, 0.5033, 0.6285], ["Si", 0.17, 0.8399, 0.6289], ["Si", 0.0022, 0.0078, 0.627], ["Si", 0.1706, 0.3386, 0.6276], ["Si", 0.3368, 0.6739, 0.6259], ["Si", 0.3365, 0.1704, 0.6262], ["Si", 0.5024, 0.5015, 0.628], ["Si", 0.6701, 0.8363, 0.6287], ["Si", 0.5016, 0.0052, 0.628], ["Si", 0.6697, 0.3365, 0.6277], ["Si", 0.8365, 0.6703, 0.6272], ["Si", 0.8337, 0.1696, 0.6279], ["C", 0.1687, 0.6726, 0.6132], ["C", 0.3356, 0.0034, 0.6131], ["C", 0.1705, 0.1718, 0.6128], ["C", 0.3375, 0.5053, 0.6133], ["C", 0.504, 0.8397, 0.6134], ["C", 0.5031, 0.3365, 0.6129], ["C", 0.6682, 0.6679, 0.6133], ["C", 0.8343, 0.0029, 0.6127], ["C", 0.6667, 0.1695, 0.6132], ["C", 0.838, 0.503, 0.6141], ["C", 0.0029, 0.8384, 0.6139], ["C", 0.0029, 0.3362, 0.6131], ["Si", 0.1666, 0.6677, 0.5699], ["Si", 0.3337, 0.0003, 0.5697], ["Si", 0.1669, 0.1675, 0.5696], ["Si", 0.3341, 0.5008, 0.5697], ["Si", 0.5011, 0.835, 0.5699], ["Si", 0.5007, 0.334, 0.5696], ["Si", 0.6667, 0.6668, 0.57], ["Si", 0.8333, 0.0004, 0.5698], ["Si", 0.6663, 0.1669, 0.5699], ["Si", 0.8342, 0.5002, 0.5701], ["Si", 0.0005, 0.8341, 0.5701], ["Si", 0.0005, 0.3338, 0.57], ["C", 0.1667, 0.5, 0.5553], ["C", 0.3333, 0.8333, 0.5553], ["C", 0.1667, 1.0, 0.5553], ["C", 0.3333, 0.3333, 0.5553], ["C", 0.5, 0.6667, 0.5553], ["C", 0.5, 0.1667, 0.5553], ["C", 0.6667, 0.5, 0.5553], ["C", 0.8333, 0.8333, 0.5553], ["C", 0.6667, 1.0, 0.5553], ["C", 0.8333, 0.3333, 0.5553], ["C", 0.0, 0.6667, 0.5553], ["C", 0.0, 0.1667, 0.5553], ["Si", 0.1667, 0.5, 0.512], ["Si", 0.3333, 0.8333, 0.512], ["Si", 0.1667, 1.0, 0.512], ["Si", 0.3333, 0.3333, 0.512], ["Si", 0.5, 0.6667, 0.512], ["Si", 0.5, 0.1667, 0.512], ["Si", 0.6667, 0.5, 0.512], ["Si", 0.8333, 0.8333, 0.512], ["Si", 0.6667, 1.0, 0.512], ["Si", 0.8333, 0.3333, 0.512], ["Si", 0.0, 0.6667, 0.512], ["Si", 0.0, 0.1667, 0.512], ["C", 0.1667, 0.6667, 0.4975], ["C", 0.3333, 0.0, 0.4975], ["C", 0.1667, 0.1667, 0.4975], ["C", 0.3333, 0.5, 0.4975], ["C", 0.5, 0.8333, 0.4975], ["C", 0.5, 0.3333, 0.4975], ["C", 0.6667, 0.6667, 0.4975], ["C", 0.8333, 0.0, 0.4975], ["C", 0.6667, 0.1667, 0.4975], ["C", 0.8333, 0.5, 0.4975], ["C", 0.0, 0.8333, 0.4975], ["C", 0.0, 0.3333, 0.4975], ["Si", 0.1667, 0.6667, 0.4543], ["Si", 0.3333, 0.0, 0.4543], ["Si", 0.1667, 0.1667, 0.4543], ["Si", 0.3333, 0.5, 0.4543], ["Si", 0.5, 0.8333, 0.4543], ["Si", 0.5, 0.3333, 0.4543], ["Si", 0.6667, 0.6667, 0.4543], ["Si", 0.8333, 0.0, 0.4543], ["Si", 0.6667, 0.1667, 0.4543], ["Si", 0.8333, 0.5, 0.4543], ["Si", 0.0, 0.8333, 0.4543], ["Si", 0.0, 0.3333, 0.4543], ["C", 1.0, 0.5, 0.4401], ["C", 0.1667, 0.8333, 0.4401], ["C", 0.0, 0.0, 0.4401], ["C", 0.1667, 0.3333, 0.4401], ["C", 0.3333, 0.6667, 0.4401], ["C", 0.3333, 0.1667, 0.4401], ["C", 0.5, 0.5, 0.4401], ["C", 0.6667, 0.8333, 0.4401], ["C", 0.5, 1.0, 0.4401], ["C", 0.6667, 0.3333, 0.4401], ["C", 0.8333, 0.6667, 0.4401], ["C", 0.8333, 0.1667, 0.4401], ["Si", 1.0, 0.5, 0.3967], ["Si", 0.1667, 0.8333, 0.3967], ["Si", 0.0, 0.0, 0.3967], ["Si", 0.1667, 0.3333, 0.3967], ["Si", 0.3333, 0.6667, 0.3967], ["Si", 0.3333, 0.1667, 0.3967], ["Si", 0.5, 0.5, 0.3967], ["Si", 0.6667, 0.8333, 0.3967], ["Si", 0.5, 1.0, 0.3967], ["Si", 0.6667, 0.3333, 0.3967], ["Si", 0.8333, 0.6667, 0.3967], ["Si", 0.8333, 0.1667, 0.3967], ["C", 0.1667, 0.6667, 0.3823], ["C", 0.3333, 0.0, 0.3823], ["C", 0.1667, 0.1667, 0.3823], ["C", 0.3333, 0.5, 0.3823], ["C", 0.5, 0.8333, 0.3823], ["C", 0.5, 0.3333, 0.3823], ["C", 0.6667, 0.6667, 0.3823], ["C", 0.8333, 0.0, 0.3823], ["C", 0.6667, 0.1667, 0.3823], ["C", 0.8333, 0.5, 0.3823], ["C", 0.0, 0.8333, 0.3823], ["C", 0.0, 0.3333, 0.3823], ["H", 0.1667, 0.6667, 0.3578], ["H", 0.3333, 0.0, 0.3578], ["H", 0.1667, 0.1667, 0.3578], ["H", 0.3333, 0.5, 0.3578], ["H", 0.5, 0.8333, 0.3578], ["H", 0.5, 0.3333, 0.3578], ["H", 0.6667, 0.6667, 0.3578], ["H", 0.8333, 0.0, 0.3578], ["H", 0.6667, 0.1667, 0.3578], ["H", 0.8333, 0.5, 0.3578], ["H", 0.0, 0.8333, 0.3578], ["H", 0.0, 0.3333, 0.3578], ["Si", 0.9941, 0.4998, 0.0005], ["Si", 0.1596, 0.8334, 0.0004], ["Si", 0.9999, 0.0032, 0.0017], ["Si", 0.1611, 0.3357, 0.0001], ["Si", 0.3279, 0.6708, 0.9973], ["Si", 0.3291, 0.1679, 0.0004], ["Si", 0.4963, 0.4984, 0.0007], ["Si", 0.6664, 0.8354, 0.9989], ["Si", 0.4959, 0.0012, 0.0002], ["Si", 0.6622, 0.333, 0.9998], ["Si", 0.8285, 0.6652, 0.9998], ["Si", 0.8291, 0.1633, 0.9995], ["C", 0.1628, 0.6673, 0.0141], ["C", 0.3286, 0.9995, 0.0143], ["C", 0.1645, 0.1703, 0.0152], ["C", 0.3307, 0.5033, 0.0133], ["C", 0.4982, 0.8338, 0.013], ["C", 0.4974, 0.3336, 0.0147], ["C", 0.6634, 0.6674, 0.0136], ["C", 0.8302, 0.9992, 0.0146], ["C", 0.6643, 0.1672, 0.0139], ["C", 0.8284, 0.4998, 0.0144], ["C", 0.9942, 0.8325, 0.0146], ["C", 0.9939, 0.3322, 0.0142], ["Si", 0.1665, 0.6668, 0.0574], ["Si", 0.3325, 0.9998, 0.0576], ["Si", 0.1665, 0.1677, 0.0579], ["Si", 0.3329, 0.5009, 0.0571], ["Si", 0.4997, 0.833, 0.057], ["Si", 0.4996, 0.3334, 0.0578], ["Si", 0.6662, 0.6671, 0.0574], ["Si", 0.8324, 0.9997, 0.0577], ["Si", 0.6665, 0.1669, 0.0574], ["Si", 0.8325, 0.5, 0.0576], ["Si", 0.9989, 0.8328, 0.0578], ["Si", 0.9988, 0.3329, 0.0575], ["C", 0.1667, 0.5, 0.0719], ["C", 0.3333, 0.8333, 0.0719], ["C", 0.1667, 1.0, 0.0719], ["C", 0.3333, 0.3333, 0.0719], ["C", 0.5, 0.6667, 0.0719], ["C", 0.5, 0.1667, 0.0719], ["C", 0.6667, 0.5, 0.0719], ["C", 0.8333, 0.8333, 0.0719], ["C", 0.6667, 1.0, 0.0719], ["C", 0.8333, 0.3333, 0.0719], ["C", 0.0, 0.6667, 0.0719], ["C", 0.0, 0.1667, 0.0719], ["Si", 0.1667, 0.5, 0.1153], ["Si", 0.3333, 0.8333, 0.1153], ["Si", 0.1667, 1.0, 0.1153], ["Si", 0.3333, 0.3333, 0.1153], ["Si", 0.5, 0.6667, 0.1153], ["Si", 0.5, 0.1667, 0.1153], ["Si", 0.6667, 0.5, 0.1153], ["Si", 0.8333, 0.8333, 0.1153], ["Si", 0.6667, 1.0, 0.1153], ["Si", 0.8333, 0.3333, 0.1153], ["Si", 0.0, 0.6667, 0.1153], ["Si", 0.0, 0.1667, 0.1153], ["C", 0.1667, 0.6667, 0.1297], ["C", 0.3333, 0.0, 0.1297], ["C", 0.1667, 0.1667, 0.1297], ["C", 0.3333, 0.5, 0.1297], ["C", 0.5, 0.8333, 0.1297], ["C", 0.5, 0.3333, 0.1297], ["C", 0.6667, 0.6667, 0.1297], ["C", 0.8333, 0.0, 0.1297], ["C", 0.6667, 0.1667, 0.1297], ["C", 0.8333, 0.5, 0.1297], ["C", 0.0, 0.8333, 0.1297], ["C", 0.0, 0.3333, 0.1297], ["Si", 0.1667, 0.6667, 0.1729], ["Si", 0.3333, 0.0, 0.1729], ["Si", 0.1667, 0.1667, 0.1729], ["Si", 0.3333, 0.5, 0.1729], ["Si", 0.5, 0.8333, 0.1729], ["Si", 0.5, 0.3333, 0.1729], ["Si", 0.6667, 0.6667, 0.1729], ["Si", 0.8333, 0.0, 0.1729], ["Si", 0.6667, 0.1667, 0.1729], ["Si", 0.8333, 0.5, 0.1729], ["Si", 0.0, 0.8333, 0.1729], ["Si", 0.0, 0.3333, 0.1729], ["C", 1.0, 0.5, 0.1872], ["C", 0.1667, 0.8333, 0.1872], ["C", 0.0, 0.0, 0.1872], ["C", 0.1667, 0.3333, 0.1872], ["C", 0.3333, 0.6667, 0.1872], ["C", 0.3333, 0.1667, 0.1872], ["C", 0.5, 0.5, 0.1872], ["C", 0.6667, 0.8333, 0.1872], ["C", 0.5, 1.0, 0.1872], ["C", 0.6667, 0.3333, 0.1872], ["C", 0.8333, 0.6667, 0.1872], ["C", 0.8333, 0.1667, 0.1872], ["Si", 1.0, 0.5, 0.2305], ["Si", 0.1667, 0.8333, 0.2305], ["Si", 0.0, 0.0, 0.2305], ["Si", 0.1667, 0.3333, 0.2305], ["Si", 0.3333, 0.6667, 0.2305], ["Si", 0.3333, 0.1667, 0.2305], ["Si", 0.5, 0.5, 0.2305], ["Si", 0.6667, 0.8333, 0.2305], ["Si", 0.5, 1.0, 0.2305], ["Si", 0.6667, 0.3333, 0.2305], ["Si", 0.8333, 0.6667, 0.2305], ["Si", 0.8333, 0.1667, 0.2305], ["C", 0.1667, 0.6667, 0.2449], ["C", 0.3333, 0.0, 0.2449], ["C", 0.1667, 0.1667, 0.2449], ["C", 0.3333, 0.5, 0.2449], ["C", 0.5, 0.8333, 0.2449], ["C", 0.5, 0.3333, 0.2449], ["C", 0.6667, 0.6667, 0.2449], ["C", 0.8333, 0.0, 0.2449], ["C", 0.6667, 0.1667, 0.2449], ["C", 0.8333, 0.5, 0.2449], ["C", 0.0, 0.8333, 0.2449], ["C", 0.0, 0.3333, 0.2449], ["H", 0.1667, 0.6667, 0.2694], ["H", 0.3333, 0.0, 0.2694], ["H", 0.1667, 0.1667, 0.2694], ["H", 0.3333, 0.5, 0.2694], ["H", 0.5, 0.8333, 0.2694], ["H", 0.5, 0.3333, 0.2694], ["H", 0.6667, 0.6667, 0.2694], ["H", 0.8333, 0.0, 0.2694], ["H", 0.6667, 0.1667, 0.2694], ["H", 0.8333, 0.5, 0.2694], ["H", 0.0, 0.8333, 0.2694], ["H", 0.0, 0.3333, 0.2694], ["O", 0.786, 0.0847, 0.9035], ["Hf", 0.1358, 0.5182, 0.9319], ["O", 0.6023, 0.5051, 0.7807], ["Hf", 0.3843, 0.5006, 0.8728], ["N", 0.9342, 0.0072, 0.7271], ["O", 0.505, 0.5, 0.9622], ["O", 0.9549, 0.6558, 0.7664], ["Hf", 0.3304, 0.3156, 0.695], ["O", 0.2556, 0.8024, 0.7954], ["O", 0.7151, 0.8374, 0.7695], ["Sc", 0.5149, 0.8342, 0.6914], ["O", 0.747, 0.3179, 0.7776], ["O", 0.1106, 0.5591, 0.7287], ["N", 0.3229, 0.6788, 0.9575], ["O", 0.1438, 0.8331, 0.9629], ["O", 0.4986, 0.4803, 0.6661], ["O", 0.653, 0.2948, 0.9051], ["Hf", 0.8102, 0.406, 0.8709], ["N", 0.6691, 0.8283, 0.6675], ["Sc", 0.8435, 0.8488, 0.6891], ["Hf", 0.1935, 0.5239, 0.6917], ["Hf", 0.0686, 0.3271, 0.8095], ["O", 0.0015, 0.02, 0.6646], ["O", 0.4257, 0.318, 0.907], ["O", 0.6705, 0.3405, 0.6656], ["Sc", 0.8938, 0.8091, 0.758], ["N", 0.4636, 0.1718, 0.7897], ["Sc", 0.3697, 0.2663, 0.8174], ["Sc", 0.7846, 0.0411, 0.7495], ["O", 0.4935, 0.4486, 0.8414], ["Hf", 0.8654, 0.9928, 0.9326], ["Hf", 0.6262, 0.4528, 0.9273], ["O", 0.8775, 0.2511, 0.726], ["O", 0.3999, 0.6559, 0.7213], ["O", 0.0613, 0.1474, 0.9081], ["Sc", 0.4906, 0.6565, 0.9385], ["Hf", 0.5782, 0.3244, 0.754], ["O", 0.7453, 0.691, 0.7231], ["O", 0.6255, 0.9879, 0.8129], ["O", 0.8186, 0.1405, 0.9618], ["O", 0.304, 0.8744, 0.732], ["N", 0.8282, 0.1758, 0.6662], ["Sc", 0.9257, 0.4557, 0.7512], ["O", 0.9733, 0.3941, 0.8967], ["O", 0.9503, 0.0421, 0.8508], ["O", 0.6566, 0.3317, 0.962], ["Sc", 0.6832, 0.5159, 0.6928], ["O", 0.0329, 0.5116, 0.6658], ["O", 0.1843, 0.8611, 0.6664], ["O", 0.3392, 0.1709, 0.6646], ["Sc", 0.6559, 0.1411, 0.9325], ["O", 0.5105, 0.1713, 0.7201], ["Hf", 0.6511, 0.1847, 0.8124], ["O", 0.4931, 0.0055, 0.9628], ["O", 0.8707, 0.2747, 0.8404], ["N", 0.8408, 0.5432, 0.8359], ["Sc", 0.9879, 0.181, 0.6921], ["Sc", 0.2664, 0.6789, 0.7585], ["O", 0.2499, 0.123, 0.7213], ["O", 0.3252, 0.1759, 0.9638], ["Hf", 0.0939, 0.9823, 0.8716], ["O", 0.5685, 0.6001, 0.9033], ["Sc", 0.547, 0.6352, 0.7508], ["O", 0.4966, 0.4301, 0.7256], ["O", 0.1647, 0.3478, 0.8526], ["O", 0.0039, 0.0117, 0.9645], ["O", 0.1554, 0.3442, 0.9627], ["Sc", 0.4673, 0.7716, 0.8204], ["Sc", 0.4388, 0.1532, 0.8852], ["O", 0.1133, 0.976, 0.7735], ["O", 0.4137, 0.6531, 0.7827], ["O", 0.1383, 0.6928, 0.9133], ["O", 0.2317, 0.2979, 0.7912], ["Hf", 0.1096, 0.1493, 0.7548], ["O", 0.8222, 0.6555, 0.9617], ["O", 0.6435, 0.7541, 0.8328], ["O", 0.9223, 0.8624, 0.9076], ["O", 0.604, 0.2489, 0.8504], ["O", 0.283, 0.1383, 0.8529], ["O", 0.2272, 0.9918, 0.9061], ["O", 0.8348, 0.6729, 0.6652], ["Hf", 0.3245, 0.007, 0.6966], ["O", 0.4861, 0.0103, 0.9046], ["O", 0.8786, 0.7842, 0.8059], ["O", 0.0886, 0.8298, 0.8475], ["Hf", 0.6887, 0.5974, 0.821], ["O", 0.7531, 0.4156, 0.7227], ["Sc", 0.2982, 0.9776, 0.7706], ["Hf", 0.0218, 0.6955, 0.8115], ["Hf", 0.9793, 0.7316, 0.9288], ["O", 0.2826, 0.4686, 0.9135], ["O", 0.9914, 0.5011, 0.9631], ["Hf", 0.7064, 0.2059, 0.6978], ["O", 0.3703, 0.6604, 0.8572], ["O", 0.8245, 0.5589, 0.9048], ["O", 0.4929, 0.007, 0.6673], ["O", 0.1771, 0.3248, 0.7236], ["O", 0.628, 0.0017, 0.7196], ["O", 0.3379, 0.6828, 0.664], ["O", 0.6758, 0.8354, 0.9596], ["Hf", 0.9674, 0.2163, 0.8764], ["Sc", 0.8104, 0.9426, 0.8144], ["N", 0.1818, 0.345, 0.6672], ["Sc", 0.2453, 0.2542, 0.9341], ["Sc", 0.3181, 0.8842, 0.9313], ["N", 0.9403, 0.1413, 0.7855], ["O", 0.0727, 0.5002, 0.791]]}, "structure_after_r2scan": {"lattice_angstrom": [[9.228, 5.328, 0.0], [-9.228, 5.328, 0.0], [0.0, 0.0, 43.691]], "sites_fractional": [["Si", 0.0064, 0.5001, 0.6277], ["Si", 0.1692, 0.8359, 0.6284], ["Si", 0.0013, 0.003, 0.6267], ["Si", 0.1701, 0.3344, 0.6276], ["Si", 0.3364, 0.6706, 0.6256], ["Si", 0.3361, 0.1663, 0.6262], ["Si", 0.5019, 0.4972, 0.628], ["Si", 0.6695, 0.832, 0.6285], ["Si", 0.5016, 0.0012, 0.6277], ["Si", 0.6696, 0.3321, 0.6274], ["Si", 0.8356, 0.6657, 0.6268], ["Si", 0.8344, 0.1659, 0.6277], ["C", 0.1687, 0.6696, 0.6129], ["C", 0.3355, 0.0001, 0.613], ["C", 0.17, 0.1679, 0.6129], ["C", 0.3371, 0.5021, 0.6134], ["C", 0.5037, 0.8361, 0.6133], ["C", 0.5027, 0.3328, 0.6129], ["C", 0.6675, 0.6641, 0.6132], ["C", 0.834, 0.9993, 0.6125], ["C", 0.667, 0.166, 0.6131], ["C", 0.8373, 0.4994, 0.6137], ["C", 0.0021, 0.8345, 0.6136], ["C", 0.0029, 0.3331, 0.6129], ["Si", 0.1666, 0.6673, 0.5697], ["Si", 0.3338, 0.9998, 0.5697], ["Si", 0.1668, 0.1669, 0.5696], ["Si", 0.334, 0.5002, 0.5698], ["Si", 0.5011, 0.8344, 0.5698], ["Si", 0.5006, 0.3333, 0.5697], ["Si", 0.6664, 0.6661, 0.5699], ["Si", 0.8331, 0.9997, 0.5698], ["Si", 0.6663, 0.1662, 0.5698], ["Si", 0.8341, 0.4996, 0.57], ["Si", 0.0003, 0.8334, 0.57], ["Si", 0.0005, 0.3331, 0.5699], ["C", 0.1667, 0.5, 0.5553], ["C", 0.3333, 0.8333, 0.5553], ["C", 0.1667, 1.0, 0.5553], ["C", 0.3333, 0.3333, 0.5553], ["C", 0.5, 0.6667, 0.5553], ["C", 0.5, 0.1667, 0.5553], ["C", 0.6667, 0.5, 0.5553], ["C", 0.8333, 0.8333, 0.5553], ["C", 0.6667, 1.0, 0.5553], ["C", 0.8333, 0.3333, 0.5553], ["C", 0.0, 0.6667, 0.5553], ["C", 0.0, 0.1667, 0.5553], ["Si", 0.1667, 0.5, 0.512], ["Si", 0.3333, 0.8333, 0.512], ["Si", 0.1667, 1.0, 0.512], ["Si", 0.3333, 0.3333, 0.512], ["Si", 0.5, 0.6667, 0.512], ["Si", 0.5, 0.1667, 0.512], ["Si", 0.6667, 0.5, 0.512], ["Si", 0.8333, 0.8333, 0.512], ["Si", 0.6667, 1.0, 0.512], ["Si", 0.8333, 0.3333, 0.512], ["Si", 0.0, 0.6667, 0.512], ["Si", 0.0, 0.1667, 0.512], ["C", 0.1667, 0.6667, 0.4975], ["C", 0.3333, 0.0, 0.4975], ["C", 0.1667, 0.1667, 0.4975], ["C", 0.3333, 0.5, 0.4975], ["C", 0.5, 0.8333, 0.4975], ["C", 0.5, 0.3333, 0.4975], ["C", 0.6667, 0.6667, 0.4975], ["C", 0.8333, 0.0, 0.4975], ["C", 0.6667, 0.1667, 0.4975], ["C", 0.8333, 0.5, 0.4975], ["C", 0.0, 0.8333, 0.4975], ["C", 0.0, 0.3333, 0.4975], ["Si", 0.1667, 0.6667, 0.4543], ["Si", 0.3333, 0.0, 0.4543], ["Si", 0.1667, 0.1667, 0.4543], ["Si", 0.3333, 0.5, 0.4543], ["Si", 0.5, 0.8333, 0.4543], ["Si", 0.5, 0.3333, 0.4543], ["Si", 0.6667, 0.6667, 0.4543], ["Si", 0.8333, 0.0, 0.4543], ["Si", 0.6667, 0.1667, 0.4543], ["Si", 0.8333, 0.5, 0.4543], ["Si", 0.0, 0.8333, 0.4543], ["Si", 0.0, 0.3333, 0.4543], ["C", 1.0, 0.5, 0.4401], ["C", 0.1667, 0.8333, 0.4401], ["C", 0.0, 0.0, 0.4401], ["C", 0.1667, 0.3333, 0.4401], ["C", 0.3333, 0.6667, 0.4401], ["C", 0.3333, 0.1667, 0.4401], ["C", 0.5, 0.5, 0.4401], ["C", 0.6667, 0.8333, 0.4401], ["C", 0.5, 1.0, 0.4401], ["C", 0.6667, 0.3333, 0.4401], ["C", 0.8333, 0.6667, 0.4401], ["C", 0.8333, 0.1667, 0.4401], ["Si", 1.0, 0.5, 0.3967], ["Si", 0.1667, 0.8333, 0.3967], ["Si", 0.0, 0.0, 0.3967], ["Si", 0.1667, 0.3333, 0.3967], ["Si", 0.3333, 0.6667, 0.3967], ["Si", 0.3333, 0.1667, 0.3967], ["Si", 0.5, 0.5, 0.3967], ["Si", 0.6667, 0.8333, 0.3967], ["Si", 0.5, 1.0, 0.3967], ["Si", 0.6667, 0.3333, 0.3967], ["Si", 0.8333, 0.6667, 0.3967], ["Si", 0.8333, 0.1667, 0.3967], ["C", 0.1667, 0.6667, 0.3823], ["C", 0.3333, 0.0, 0.3823], ["C", 0.1667, 0.1667, 0.3823], ["C", 0.3333, 0.5, 0.3823], ["C", 0.5, 0.8333, 0.3823], ["C", 0.5, 0.3333, 0.3823], ["C", 0.6667, 0.6667, 0.3823], ["C", 0.8333, 0.0, 0.3823], ["C", 0.6667, 0.1667, 0.3823], ["C", 0.8333, 0.5, 0.3823], ["C", 0.0, 0.8333, 0.3823], ["C", 0.0, 0.3333, 0.3823], ["H", 0.1667, 0.6667, 0.3578], ["H", 0.3333, 0.0, 0.3578], ["H", 0.1667, 0.1667, 0.3578], ["H", 0.3333, 0.5, 0.3578], ["H", 0.5, 0.8333, 0.3578], ["H", 0.5, 0.3333, 0.3578], ["H", 0.6667, 0.6667, 0.3578], ["H", 0.8333, 0.0, 0.3578], ["H", 0.6667, 0.1667, 0.3578], ["H", 0.8333, 0.5, 0.3578], ["H", 0.0, 0.8333, 0.3578], ["H", 0.0, 0.3333, 0.3578], ["Si", 0.9951, 0.4994, 0.0002], ["Si", 0.1606, 0.8321, 0.0003], ["Si", 0.0013, 0.0024, 0.0018], ["Si", 0.162, 0.334, 0.0001], ["Si", 0.3293, 0.6689, 0.9972], ["Si", 0.3305, 0.1665, 0.0005], ["Si", 0.4974, 0.496, 0.0006], ["Si", 0.6671, 0.8333, 0.9989], ["Si", 0.4966, 0.9998, 0.0002], ["Si", 0.6633, 0.3312, 0.9998], ["Si", 0.8286, 0.6629, 0.9999], ["Si", 0.83, 0.1614, 0.9994], ["C", 0.1637, 0.6662, 0.014], ["C", 0.3294, 0.9982, 0.0143], ["C", 0.1657, 0.1693, 0.0152], ["C", 0.3317, 0.5013, 0.0131], ["C", 0.4992, 0.8327, 0.0129], ["C", 0.4986, 0.332, 0.0148], ["C", 0.6636, 0.6656, 0.0136], ["C", 0.8312, 0.9976, 0.0145], ["C", 0.6651, 0.1656, 0.0138], ["C", 0.8295, 0.4983, 0.0144], ["C", 0.995, 0.8313, 0.0144], ["C", 0.9948, 0.3316, 0.0138], ["Si", 0.1666, 0.6666, 0.0573], ["Si", 0.3325, 0.9995, 0.0575], ["Si", 0.1667, 0.1676, 0.0579], ["Si", 0.333, 0.5005, 0.057], ["Si", 0.4998, 0.8327, 0.0569], ["Si", 0.4998, 0.3331, 0.0578], ["Si", 0.6662, 0.6667, 0.0574], ["Si", 0.8324, 0.9993, 0.0577], ["Si", 0.6667, 0.1666, 0.0573], ["Si", 0.8326, 0.4996, 0.0576], ["Si", 0.9989, 0.8325, 0.0577], ["Si", 0.9987, 0.3327, 0.0573], ["C", 0.1667, 0.5, 0.0719], ["C", 0.3333, 0.8333, 0.0719], ["C", 0.1667, 1.0, 0.0719], ["C", 0.3333, 0.3333, 0.0719], ["C", 0.5, 0.6667, 0.0719], ["C", 0.5, 0.1667, 0.0719], ["C", 0.6667, 0.5, 0.0719], ["C", 0.8333, 0.8333, 0.0719], ["C", 0.6667, 1.0, 0.0719], ["C", 0.8333, 0.3333, 0.0719], ["C", 0.0, 0.6667, 0.0719], ["C", 0.0, 0.1667, 0.0719], ["Si", 0.1667, 0.5, 0.1153], ["Si", 0.3333, 0.8333, 0.1153], ["Si", 0.1667, 1.0, 0.1153], ["Si", 0.3333, 0.3333, 0.1153], ["Si", 0.5, 0.6667, 0.1153], ["Si", 0.5, 0.1667, 0.1153], ["Si", 0.6667, 0.5, 0.1153], ["Si", 0.8333, 0.8333, 0.1153], ["Si", 0.6667, 1.0, 0.1153], ["Si", 0.8333, 0.3333, 0.1153], ["Si", 0.0, 0.6667, 0.1153], ["Si", 0.0, 0.1667, 0.1153], ["C", 0.1667, 0.6667, 0.1297], ["C", 0.3333, 0.0, 0.1297], ["C", 0.1667, 0.1667, 0.1297], ["C", 0.3333, 0.5, 0.1297], ["C", 0.5, 0.8333, 0.1297], ["C", 0.5, 0.3333, 0.1297], ["C", 0.6667, 0.6667, 0.1297], ["C", 0.8333, 0.0, 0.1297], ["C", 0.6667, 0.1667, 0.1297], ["C", 0.8333, 0.5, 0.1297], ["C", 0.0, 0.8333, 0.1297], ["C", 0.0, 0.3333, 0.1297], ["Si", 0.1667, 0.6667, 0.1729], ["Si", 0.3333, 0.0, 0.1729], ["Si", 0.1667, 0.1667, 0.1729], ["Si", 0.3333, 0.5, 0.1729], ["Si", 0.5, 0.8333, 0.1729], ["Si", 0.5, 0.3333, 0.1729], ["Si", 0.6667, 0.6667, 0.1729], ["Si", 0.8333, 0.0, 0.1729], ["Si", 0.6667, 0.1667, 0.1729], ["Si", 0.8333, 0.5, 0.1729], ["Si", 0.0, 0.8333, 0.1729], ["Si", 0.0, 0.3333, 0.1729], ["C", 1.0, 0.5, 0.1872], ["C", 0.1667, 0.8333, 0.1872], ["C", 0.0, 0.0, 0.1872], ["C", 0.1667, 0.3333, 0.1872], ["C", 0.3333, 0.6667, 0.1872], ["C", 0.3333, 0.1667, 0.1872], ["C", 0.5, 0.5, 0.1872], ["C", 0.6667, 0.8333, 0.1872], ["C", 0.5, 1.0, 0.1872], ["C", 0.6667, 0.3333, 0.1872], ["C", 0.8333, 0.6667, 0.1872], ["C", 0.8333, 0.1667, 0.1872], ["Si", 1.0, 0.5, 0.2305], ["Si", 0.1667, 0.8333, 0.2305], ["Si", 0.0, 0.0, 0.2305], ["Si", 0.1667, 0.3333, 0.2305], ["Si", 0.3333, 0.6667, 0.2305], ["Si", 0.3333, 0.1667, 0.2305], ["Si", 0.5, 0.5, 0.2305], ["Si", 0.6667, 0.8333, 0.2305], ["Si", 0.5, 1.0, 0.2305], ["Si", 0.6667, 0.3333, 0.2305], ["Si", 0.8333, 0.6667, 0.2305], ["Si", 0.8333, 0.1667, 0.2305], ["C", 0.1667, 0.6667, 0.2449], ["C", 0.3333, 0.0, 0.2449], ["C", 0.1667, 0.1667, 0.2449], ["C", 0.3333, 0.5, 0.2449], ["C", 0.5, 0.8333, 0.2449], ["C", 0.5, 0.3333, 0.2449], ["C", 0.6667, 0.6667, 0.2449], ["C", 0.8333, 0.0, 0.2449], ["C", 0.6667, 0.1667, 0.2449], ["C", 0.8333, 0.5, 0.2449], ["C", 0.0, 0.8333, 0.2449], ["C", 0.0, 0.3333, 0.2449], ["H", 0.1667, 0.6667, 0.2694], ["H", 0.3333, 0.0, 0.2694], ["H", 0.1667, 0.1667, 0.2694], ["H", 0.3333, 0.5, 0.2694], ["H", 0.5, 0.8333, 0.2694], ["H", 0.5, 0.3333, 0.2694], ["H", 0.6667, 0.6667, 0.2694], ["H", 0.8333, 0.0, 0.2694], ["H", 0.6667, 0.1667, 0.2694], ["H", 0.8333, 0.5, 0.2694], ["H", 0.0, 0.8333, 0.2694], ["H", 0.0, 0.3333, 0.2694], ["O", 0.7901, 0.0752, 0.9036], ["Hf", 0.1385, 0.5107, 0.9323], ["O", 0.6087, 0.4917, 0.7806], ["Hf", 0.3857, 0.4853, 0.8728], ["N", 0.9367, 0.9918, 0.7271], ["O", 0.5051, 0.4947, 0.9621], ["O", 0.9571, 0.6383, 0.7671], ["Hf", 0.332, 0.3071, 0.6953], ["O", 0.2582, 0.7835, 0.7951], ["O", 0.7176, 0.8211, 0.7689], ["Sc", 0.5131, 0.8243, 0.692], ["O", 0.7511, 0.2996, 0.7771], ["O", 0.1113, 0.5486, 0.7276], ["N", 0.3242, 0.6733, 0.9573], ["O", 0.1459, 0.8296, 0.9627], ["O", 0.4985, 0.4736, 0.6662], ["O", 0.6523, 0.2846, 0.905], ["Hf", 0.8123, 0.3949, 0.8709], ["N", 0.668, 0.8228, 0.6674], ["Sc", 0.8412, 0.8384, 0.6887], ["Hf", 0.1923, 0.5188, 0.6901], ["Hf", 0.0753, 0.3072, 0.8092], ["O", 0.9985, 0.0105, 0.6644], ["O", 0.4259, 0.3111, 0.9064], ["O", 0.6713, 0.3321, 0.6654], ["Sc", 0.8952, 0.792, 0.7573], ["N", 0.469, 0.1564, 0.7893], ["Sc", 0.378, 0.251, 0.8175], ["Sc", 0.7875, 0.0271, 0.7498], ["O", 0.4987, 0.436, 0.8415], ["Hf", 0.8665, 0.9819, 0.933], ["Hf", 0.6261, 0.4439, 0.9273], ["O", 0.8806, 0.2379, 0.7258], ["O", 0.4016, 0.6404, 0.721], ["O", 0.0665, 0.1391, 0.9078], ["Sc", 0.4906, 0.648, 0.9378], ["Hf", 0.584, 0.3109, 0.7538], ["O", 0.7472, 0.6779, 0.7225], ["O", 0.6291, 0.9736, 0.8116], ["O", 0.8199, 0.1365, 0.9617], ["O", 0.3097, 0.8603, 0.7304], ["N", 0.8314, 0.1691, 0.6661], ["Sc", 0.9302, 0.4394, 0.7513], ["O", 0.9762, 0.3852, 0.8964], ["O", 0.9542, 0.032, 0.8509], ["O", 0.6588, 0.3282, 0.9621], ["Sc", 0.6847, 0.5036, 0.6924], ["O", 0.0326, 0.5065, 0.6649], ["O", 0.1831, 0.854, 0.6659], ["O", 0.3386, 0.1639, 0.6645], ["Sc", 0.6585, 0.1328, 0.9326], ["O", 0.5123, 0.1599, 0.7198], ["Hf", 0.6587, 0.1716, 0.8125], ["O", 0.4933, 0.0026, 0.9628], ["O", 0.8736, 0.2607, 0.84], ["N", 0.847, 0.5315, 0.8353], ["Sc", 0.9896, 0.1706, 0.6923], ["Sc", 0.2652, 0.6538, 0.7589], ["O", 0.2528, 0.1105, 0.7211], ["O", 0.3286, 0.1736, 0.9638], ["Hf", 0.0985, 0.9767, 0.8731], ["O", 0.5725, 0.5927, 0.9031], ["Sc", 0.5505, 0.6204, 0.7503], ["O", 0.5008, 0.4172, 0.7255], ["O", 0.1705, 0.3357, 0.8533], ["O", 0.0086, 0.0137, 0.9646], ["O", 0.1554, 0.3409, 0.9624], ["Sc", 0.4698, 0.7575, 0.8199], ["Sc", 0.441, 0.1423, 0.8853], ["O", 0.1175, 0.953, 0.7726], ["O", 0.419, 0.6365, 0.7826], ["O", 0.1419, 0.6851, 0.9131], ["O", 0.2362, 0.2763, 0.7914], ["Hf", 0.1147, 0.1299, 0.7546], ["O", 0.8216, 0.6512, 0.9618], ["O", 0.6466, 0.7408, 0.8321], ["O", 0.9299, 0.8538, 0.909], ["O", 0.6065, 0.2361, 0.85], ["O", 0.2869, 0.1261, 0.8529], ["O", 0.238, 0.9896, 0.9064], ["O", 0.8321, 0.6646, 0.6647], ["Hf", 0.3257, 0.9963, 0.6959], ["O", 0.4909, 0.9989, 0.9047], ["O", 0.8811, 0.7721, 0.8057], ["O", 0.0889, 0.8233, 0.8485], ["Hf", 0.6902, 0.5836, 0.821], ["O", 0.7574, 0.4036, 0.7225], ["Sc", 0.306, 0.9598, 0.7696], ["Hf", 0.0247, 0.6945, 0.8119], ["Hf", 0.9792, 0.7152, 0.9297], ["O", 0.2894, 0.4666, 0.9138], ["O", 0.9934, 0.5041, 0.9625], ["Hf", 0.7094, 0.1954, 0.6978], ["O", 0.3749, 0.6458, 0.8568], ["O", 0.8243, 0.5475, 0.9046], ["O", 0.4951, 0.0004, 0.667], ["O", 0.1771, 0.305, 0.7243], ["O", 0.6321, 0.9915, 0.7196], ["O", 0.3377, 0.6797, 0.6636], ["O", 0.6766, 0.8303, 0.9595], ["Hf", 0.9698, 0.2055, 0.8765], ["Sc", 0.8139, 0.9288, 0.8146], ["N", 0.1811, 0.3385, 0.6675], ["Sc", 0.2479, 0.2499, 0.9345], ["Sc", 0.3209, 0.8772, 0.9317], ["N", 0.9439, 0.1225, 0.7856], ["O", 0.0862, 0.4734, 0.7872]]}, "definitions": "The barrier for holes is the channel's valence edge less the insulator's, and that for electrons is the insulator's conduction edge less the channel's. By our own rule, the glass's valence edge passes over one filled level for every 20 anions, which in oxides usually puts it 0.2 to 0.7 eV under the highest, and with nitrogen can put it further. Its conduction edge passes over up to as many empty levels that are spread over fewer than ten atoms.", "run_times": ["r²SCAN and HSE06 on the channel's crystal (8 atoms): 8 s on 16 vCPUs (Intel Xeon).", "melt, quench and vibrations of the glass with PET-MAD, 6 runs (101 atoms): 1,598 to 2,360 s each on 4 vCPUs (AMD EPYC).", "r²SCAN relaxation of the glass in the DFT code, 6 runs (101 atoms): 128 to 354 s each on 16 vCPUs (AMD EPYC, Intel Xeon).", "levels of the glass in the DFT code, once with HSE06 and twice with dielectric-dependent PBE0, 6 runs (101 atoms): 364 to 923 s each on 16 vCPUs (AMD EPYC, Intel Xeon).", "melt and quench of the insulator on the channel with PET-MAD, 10 runs (275 atoms): 713 to 1,452 s each on 16 vCPUs (AMD EPYC, Intel Xeon).", "r²SCAN relaxation of the stack in the DFT code, 10 runs (371 atoms): 245 to 715 s each on 16 vCPUs (Intel Xeon)."]}